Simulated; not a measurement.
{"formula": "TlCoTiS3", "space_group": "P2_1/m", "property": "relaxed structure and formation energy", "method": {"name": "r²SCAN", "program": "our DFT code", "known_error": "On compounds other than oxides and halides in our tests, it missed measured formation enthalpies by 0.06 eV per atom and volumes by 1.6% on average. Its competing phases and elements may have used any of our builds. Put on one zero, their energies agreed within 0.13 meV per atom in nine of ten, but about one magnetic run in fifty ended in another state."}, "notes": ["A learned potential took the relaxation's first steps, and DFT finished it. No distortion of lower symmetry was looked for, except any that an order of spins or orbitals brings, so the crystal may be unstable against one.", "The values with spin–orbit coupling rest on a further run, with no atom moved and the spins started along c. All the others leave it out. In our tests on six compounds, our DFT code and VASP differed by 0.01 eV per atom on average in the coupling's effect on the formation energy.", "The hull is built from a list of measured and predicted phases of these elements, in the same method. Most of those were relaxed by a learned potential and then loosely by DFT, which in a few left the potential's cell as it was.", "In our tests the cohesive energies of 22 transition metals missed by 0.4 eV per atom on average, and a compound carries its elements' errors in proportion.", "Without spin–orbit coupling, which lowers free atoms of Tl, Pb, Bi and Po, the cohesive energy is too high.", "A label such as S1 counts that element's sites, in the structure's order.", "Our list of phases has no other structure of this formula, so none was compared.", "A non-collinear magnetic order, of which none was calculated, may be lower.", "r²SCAN's large moments can open a gap in a chalcogenide or pnictide of Fe, Co or Ni that is really a metal, as FeSe is, though a real gap may also be over twice as wide.", "r²SCAN can choose the wrong magnetic order, or give one to a crystal that really has none."], "caution": "Some of these results are doubtful; see the notes after them.", "structure": {"cell": {"a": 7.868, "b": 3.532, "c": 9.889, "beta": 115.16}, "sites": [["Tl", "2e", 0.2946, 0.25, 0.2811], ["Co", "2e", 0.0687, 0.25, 0.6134], ["Ti", "2e", 0.7016, 0.25, 0.1637], ["S", "2e", 0.0906, 0.25, 0.8457], ["S", "2e", 0.5427, 0.25, 0.882], ["S", "2e", 0.7684, 0.25, 0.4236]], "relaxed_in": "r²SCAN", "before_relaxation": {"source": "a calculated one from the Alexandria database", "space_group": "P2_1/m", "cell": {"a": 8.409, "b": 3.514, "c": 9.233, "beta": 114.69}, "sites": [["Tl", "2e", 0.2358, 0.25, 0.2448], ["Co", "2e", 0.0851, 0.25, 0.6056], ["Ti", "2e", 0.691, 0.25, 0.162], ["S", "2e", 0.1191, 0.25, 0.8599], ["S", "2e", 0.5288, 0.25, 0.8622], ["S", "2e", 0.7948, 0.25, 0.4528]]}}, "values": {"formation_energy_eV_per_atom": -0.996, "energy_above_hull_meV_per_atom": 0, "cohesive_energy_eV_per_atom": 4.39, "band_gap_eV": 0.5, "gap_is_direct": false, "least_direct_gap_eV": 0.57, "density_g_per_cm3": 5.44, "volume_Å3_per_atom": 20.73, "magnetic_order": "antiferromagnetic", "kind_of_order_is_decided_in_this_method": true, "net_moment_μB_per_formula_unit": 0.0, "formation_energy_with_spin_orbit_eV_per_atom": -0.971, "band_gap_with_spin_orbit_eV": 0.48, "dimensions_of_bonding": 3, "is_polar": false, "nearest_neighbours_Å": {"Co–S": 2.23, "Ti–S": 2.39, "Tl–S": 3.02}, "neighbours": {"Tl": "7 S at 3.02 to 3.62 Å and 2 Tl at 3.53 Å [1 more S at 3.90 Å]", "Co": "4 S (1 at 2.23, 2 at 2.30 and 1 at 2.31 Å), 2 Co at 2.69 Å and 2 Ti at 2.80 Å [CoS₄ tetrahedron, angles 100 to 116°]", "Ti": "6 S at 2.39 to 2.52 Å and 2 Co at 2.80 Å [TiS₆ octahedron, angles 80 to 101°]", "S1": "1 Co at 2.23 Å, 2 Ti at 2.44 Å and 2 Tl at 3.26 Å", "S2": "3 Ti (2 at 2.51 and 1 at 2.52 Å) and 2 Tl at 3.02 Å", "S3": "3 Co (2 at 2.30 and 1 at 2.31 Å), 1 Ti at 2.39 Å and 3 Tl (1 at 3.38 and 2 at 3.62 Å)"}, "shortest_distances_of_other_pairs_Å": {"Ti–Ti": 3.53, "Tl–Ti": 3.84, "Tl–Co": 3.86}, "lowest_mixture_of_other_formulas": [{"formula": "CoTi2S4", "space_group": "C2/m", "share_of_atoms": 0.438, "formation_energy_eV_per_atom": -1.343, "structure_is_from": "the Materials Project"}, {"formula": "Tl4TiS4", "space_group": "P2_1/c", "share_of_atoms": 0.375, "formation_energy_eV_per_atom": -0.853, "structure_is_from": "the Materials Project"}, {"formula": "CoS", "space_group": "F-43m", "share_of_atoms": 0.167, "formation_energy_eV_per_atom": -0.51, "structure_is_from": "our own calculations"}, {"formula": "Co", "share_of_atoms": 0.021}], "energy_above_that_mixture_meV_per_atom": -3}, "notes_on_the_results": {"notes": ["The crystal's relaxation moved far from the starting structure.", "Through its 7 S, Tl shares faces with 2 Tl and 1 Ti, edges with 2 Tl, 3 Co and 1 Ti, and corners with 5 Co and 8 Ti. Through its 4 S, Co shares edges with 3 Tl, 2 Co and 2 Ti, and corners with 5 Tl, 2 Co (Co–S–Co 100°) and 1 Ti. Through its 6 S, Ti shares a face with 1 Tl, edges with 1 Tl, 2 Co and 4 Ti, and corners with 8 Tl and 1 Co.", "The formation energy is relative to hcp Tl, ferromagnetic fcc Co (lower in r²SCAN than its usual form), ω-Ti (lower in r²SCAN than its usual form) and orthorhombic S₈.", "The band gap is indirect, from a point near k = (0.49, 0.06, −0.48) to a point near k = (0.28, 0, 0.09). The least direct gap lies at a point near k = (0.37, 0, −0.07). Here k is in the reciprocal axes of the conventional cell.", "Spin–orbit coupling changes the gap by at most a third, and on average narrows the direct gaps by under a third of the least one, so the bands are taken not to be inverted by it."]}, "run_times": {"relaxation_and_ground_state": ["The learned potential PET-OMat, first guess at the structure, which DFT may not use (12 atoms): 9 s on 4 vCPUs (AMD EPYC).", "Our DFT code, r²SCAN single point, 2 runs (12 atoms): 18 s (120 k-points, light settings) and 22 s (40 k-points, spin-polarised) on 4 vCPUs (Intel Xeon).", "Our DFT code, r²SCAN single point, 30 runs (spin-polarised, light settings): from 6 s (24 atoms, 60 k-points) to 42 s (24 atoms, 72 k-points) on 16 vCPUs, summing to 8.3 min.", "Our DFT code, r²SCAN relaxation, 10 runs (spin-polarised): from 13 s (12 atoms, 72 k-points, 4 steps) to 1.9 min (12 atoms, 336 k-points, 11 steps) on 16 vCPUs, summing to 6.9 min.", "Our DFT code, r²SCAN single point, 3 runs (12 atoms, spin-polarised, light settings): from 17 s (120 k-points) to 41 s (128 k-points) on 16 vCPUs, summing to 91 s.", "Our DFT code, r²SCAN single point with band energies, 3 runs (12 atoms, 192 k-points, spin-polarised): from 13 s (bands at 33 k-points) to 26 s (bands at 163 k-points) on 16 vCPUs, summing to 64 s.", "Our DFT code, r²SCAN single point with band energies (12 atoms, 48 k-points, bands at 16 k-points, spin-polarised): 63 s on 4 vCPUs (Intel Xeon).", "Our DFT code, r²SCAN+SOC single point with band energies, 2 runs (12 atoms, 48 k-points): 35 s (bands at 16 k-points) and 39 s (with a search for the band edges over many further k-points) on 16 vCPUs (Intel Xeon).", "Together these used 5.2 vCPU-hours."]}}